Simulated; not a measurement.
{"formula": "Ba3SrRe2N6", "space_group": "P-3m1", "property": "electric field gradients and quadrupole couplings", "method": {"name": "r²SCAN", "program": "dft", "known_error": "In our tests on 74 crystals, 83 quadrupole couplings of various elements lay typically 10% from the measured ones, and within 25% four times in five, though small ones can be far off."}, "notes": ["The gradients are for atoms at rest. Vzz is the tensor's principal value of largest size. A coupling is the size of eQVzz/h, for the isotope's tabulated quadrupole moment Q (Stone, IAEA, INDC(NDS)-0833, 2021). A site's number counts its element's sites in the structure's order. The gradients are calculated with harder PAW data than usual, which can change the gradients at elements other than Re by about a tenth.", "Spin–orbit coupling is left out, which can move the gradients at and beside Re. In our tests it moved some heavy elements' by next to nothing, and Bi's in Bi₂Se₃ by over half.", "The remaining notes are on the crystal's structure and ground state.", "The gap in r²SCAN is typically 20 to 30% too narrow, by our tests."], "structure": {"cell": {"a": 6.392, "c": 7.37}, "sites": [["Ba", "1a", 0, 0, 0], ["Ba", "2d", "1/3", "2/3", 0.2736], ["Sr", "1b", 0, 0, 0.5], ["Re", "2d", "1/3", "2/3", 0.7581], ["N", "6i", 0.1733, 0.8267, 0.732]], "relaxed_in": "r²SCAN", "starting_structure": "a calculated one from the Alexandria database"}, "values": {"sites": {"Ba1": {"Vzz_1e21_V_per_m2": -15.8, "asymmetry": 0.0, "isotope": "137Ba", "quadrupole_coupling_size_MHz": 90.2, "highest_NQR_line_MHz": 45.1}, "Ba2": {"Vzz_1e21_V_per_m2": 5.01, "asymmetry": 0.0, "isotope": "137Ba", "quadrupole_coupling_size_MHz": 28.6, "highest_NQR_line_MHz": 14.3}, "Sr": {"Vzz_1e21_V_per_m2": -9.26, "asymmetry": 0.0, "isotope": "87Sr", "quadrupole_coupling_size_MHz": 68.3, "highest_NQR_line_MHz": 11.4}, "Re": {"Vzz_1e21_V_per_m2": 67.9, "asymmetry": 0.0, "Vzz_axis": "along c", "isotope": "187Re", "quadrupole_coupling_size_MHz": 3184, "highest_NQR_line_MHz": 955}, "N": {"Vzz_1e21_V_per_m2": 6.57, "asymmetry": 0.54, "isotope": "14N", "quadrupole_coupling_size_MHz": 3.25, "highest_NQR_line_MHz": 2.87}}}, "ground_state": {"method": "r²SCAN", "program": "dft", "energy_above_hull_meV_per_atom": 0, "magnetic_order": "none"}, "notes_on_the_results": {"notes": ["By Löwdin's projections, Re's d orbitals hold 5.24 electrons, and dxy + dx²−y² − (dxz + dyz)/2 − dz² is −0.36, with z along the axis of Vzz. These counts move charge from anions to cations, so they compare only between sites with like neighbours, and to about 0.03 electron. A positive imbalance makes Vzz more positive, but uneven p orbitals, which aren't counted, often outweigh it."]}, "run_times": {"this_property": ["r²SCAN single point with electric field gradients (12 atoms, 144 k-points, 800 eV cutoff): 49 s on 4 vCPUs (Intel Xeon).", "r²SCAN single point (12 atoms, 144 k-points): 10 s on 4 vCPUs (Intel Xeon).", "Together these used 3.9 vCPU-minutes."]}}